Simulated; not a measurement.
{"formula": "Ac2BiHO", "space_group": "I-4m2", "property": "orbital make-up of the electronic states", "method": {"name": "r²SCAN, with Löwdin's projections of the states", "program": "our DFT code", "known_error": "In our tests on 61 crystals, our DFT code and VASP agreed within 0.05 eV on a centre and 1 point on a share nine times in ten, but another choice of orbitals often changes a share by 10 to 60% of itself, and typically moves a centre by 0.1 eV, or by 0.3 for an early metal's d and 0.7 for a metal's p."}, "notes": ["Our DFT code projects the states on free atoms' orbitals, made orthogonal by Löwdin's method, and our own script averages over energy, so counts and shares are approximate.", "A shell's centre is the mean energy of the middle 80% of its filled states, over all its element's atoms, and its marks are the means around their 10% and 90% points. Its count includes its share of the bonds, so a formally empty shell has one too.", "What a shell has below the lowest energy that is counted, as in the 2s bands of N, O and F, is left out, so its count can be short.", "Energies are from the Fermi level, and states are counted down to −12 eV, or −17 for Bi 6s. A shell may have gaps between its marks, so its centre is a mean and needn't be a level. Weight in a distant band can pull a mark far out, and the centre too.", "Densities of states are of both spins, and are converged to about 5%, except beside narrow peaks and in dips. Those at the Fermi level are averaged over about 0.1 eV, so beside a steep edge they take in its tail.", "The rest of the states lies in shells that aren't named, such as most elements' outer s, or in no orbital, as between the atoms. Most metals' empty p shells aren't projected on, so their neighbours' counts and shares take in part of that weight.", "The d shell of Ac is wide enough to take in part of the neighbours' states, so its weight in the filled states and at the Fermi level can be too high.", "The f shell of Ac is empty in the free atom, so its count is mixed in from other states, and its weight in the filled states and at the Fermi level depends much on the projection.", "These states are calculated without spin–orbit coupling, which would split Bi 6p."], "caution": "The crystal's structure or ground state is in some doubt; see the notes after the results.", "values": {"filled_shells": {"Ac 6d": {"electrons_per_atom": 1.6, "centre_eV": -3.29, "lower_mark_eV": -6.8, "upper_mark_eV": -0.8}, "Ac 5f": {"electrons_per_atom": 0.4, "centre_eV": -3.06, "lower_mark_eV": -7.1, "upper_mark_eV": -0.7}, "Bi 6s": {"electrons_per_atom": 1.6, "centre_eV": -10.07, "lower_mark_eV": -10.3, "upper_mark_eV": -9.7}, "Bi 6p": {"electrons_per_atom": 3.6, "centre_eV": -1.53, "lower_mark_eV": -2.6, "upper_mark_eV": -0.4}, "O 2p": {"electrons_per_atom": 4.7, "centre_eV": -4.3, "lower_mark_eV": -4.8, "upper_mark_eV": -3.4}, "H 1s": {"electrons_per_atom": 1.0, "centre_eV": -4.67, "lower_mark_eV": -5.1, "upper_mark_eV": -3.3}}, "states_at_the_fermi_level_per_eV_per_atom": 0.035, "mean_states_per_eV_per_atom_in_ranges_from_the_fermi_level": {"−1.5 to 0 eV": 0.38, "−0.3 to 0 eV": 0.32, "0 to 0.3 eV": 0.024, "0 to 1.5 eV": 0.19}, "shares_at_the_fermi_level_percent": {"Bi 6p": 53, "Ac 6d": 35, "Ac 5f": 7, "O 2p": 2, "the rest": 2}, "states_at_the_fermi_level_per_eV_per_atom_of_its_element": {"Ac 6d": 0.03, "Ac 5f": 0.007, "Bi 6s": 0.0, "Bi 6p": 0.093, "O 2p": 0.004, "H 1s": 0.0}}, "structure": {"cell": {"a": 4.264, "c": 13.431}, "sites": [["Ac", "4e", 0, 0, 0.3515], ["Bi", "2a", 0, 0, 0], ["O", "2c", 0, 0.5, 0.25], ["H", "2d", 0, 0.5, 0.75]], "relaxed_in": "r²SCAN", "starting_structure": "a calculated one from the Alexandria database"}, "ground_state": {"method": "r²SCAN", "program": "our DFT code", "energy_above_hull_meV_per_atom": 1, "magnetic_order": "none"}, "notes_on_the_results": {"notes": ["Within 1.5 eV of the Fermi level the density of states, per eV and atom and averaged over about 0.1 eV, is highest (0.99) at the lower end of that range. Within 1.5 eV of the Fermi level it is lowest (0.020) at +0.10 eV.", "The remaining notes are on the crystal's structure and ground state.", "The ground state's bands, in r²SCAN, touch or overlap only slightly, and that functional can close a real gap.", "Spin–orbit coupling takes the ground state's density of states at the Fermi level from 0.03 to 0.07 per eV per atom."]}, "run_times": {"this_property": ["Our DFT code, r²SCAN single point with density of states (5 atoms, 9×9×9 k-mesh, 16×16×16 k-mesh for the density of states): 17 s on 16 vCPUs (AMD EPYC)."]}}